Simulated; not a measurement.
{"formula": "TiFeRhAl", "space_group": "F-43m", "property": "Bader charges", "method": {"name": "r²SCAN, with Bader's analysis of the density", "program": "our DFT code", "known_error": "In our tests on over 100 crystals, our DFT code's and VASP's mean charges of an element differed by 0.01 e in the median, and by about 0.3 e at most, in perchlorates, where our DFT code's match a calculation with all the electrons."}, "notes": ["A Bader charge is not an oxidation state: in a salt it's usually smaller, and in an alloy it also counts how the atoms share the space.", "Our own script averages the atoms' charges, and gives any maximum of the density on a bond between two like atoms of a non-metal or metalloid to those atoms.", "The remaining notes are on the crystal's structure and ground state.", "In an intermetallic compound, boride, carbide or silicide of a transition metal, the gap in r²SCAN can be too wide as well as too narrow."], "structure": {"cell": {"a": 5.924}, "sites": [["Ti", "4a", 0, 0, 0], ["Fe", "4c", 0.25, 0.25, 0.25], ["Rh", "4d", 0.75, 0.75, 0.75], ["Al", "4b", 0.5, 0.5, 0.5]], "relaxed_in": "r²SCAN", "starting_structure": "a calculated one from the Open Quantum Materials Database"}, "values": {"mean_charges_e": {"Ti": 1.45, "Fe": -0.97, "Rh": -2.31, "Al": 1.83}, "mean_basin_volumes_Å3": {"Ti": 8.9, "Fe": 15.3, "Rh": 21.9, "Al": 5.9}}, "ground_state": {"method": "r²SCAN", "program": "our DFT code", "energy_above_hull_meV_per_atom": 0, "magnetic_order": "none"}, "run_times": {"this_property": ["Our DFT code, r²SCAN single point with Bader charges (4 atoms, 9×9×9 k-mesh): 6 s on 4 vCPUs (AMD EPYC)."]}}